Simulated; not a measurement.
{"formula": "Sc2Ti2O7", "space_group": "C2/m", "property": "core-level shift in X-ray photoemission", "of": {"line": "Sc 2p", "reference": "scandium, in space group 194"}, "method": {"name": "r²SCAN without spin–orbit coupling, with a core electron taken out of one atom in a supercell of 55 atoms, and the valence electrons relaxed (ΔSCF). Our own script subtracts the reference crystal's result", "program": "VASP 6.6.1, with our DFT code and pydefect 0.10.1 for a charged supercell's images", "known_error": "In our tests on 16 lines of oxides with a gap, 11 shifts were 0.4 to 1.5 eV above the measured ones, by 1.1 on average, and the others, which were Ti's and those of the narrow-gap Bi₂O₂Se, were up to 0.8 below them."}, "notes": ["The hole leaves the supercell charged. The screening part includes a correction of +0.54 eV for its periodic images, with the electrons' permittivity of 4.1 to 4.5 that our DFT code gives in r²SCAN.", "Counted from the valence band's top, as the known error's measurements of such crystals are too, a shift tells as much of that top as of the atom's charge. Counted from the Fermi level, as most spectra are, the line would lie higher by up to that top's real distance from the conduction band. The top is r²SCAN's, whose error differs between kinds of state, so a small shift between two crystals with unlike tops may be the functional's.", "A positive shift is a higher binding energy than the reference's. The initial-state part is from the level's depth in the ground state, and the screening part is positive where the hole is screened less well than in the reference. Satellites, vibrations and surfaces are left out.", "The level's depth is from the crystal's own cell, and the screening part from two runs of the supercell with the same settings, with the hole and without. There the hole's atom is a species of its own, and the others may have softer PAW files.", "The reference was calculated at its measured structure.", "The remaining notes are on the crystal's structure and ground state.", "In a wide-gap oxide of Ti, V, Nb, Ta, Mo or W, the gap in r²SCAN is typically 0 to 15% below the measured edge of absorption, by our tests."], "structure": {"cell": {"a": 6.364, "b": 8.892, "c": 5.171, "beta": 100.38}, "sites": [["Sc", "4g", 0, 0.3126, 0], ["Ti", "4i", 0.2542, 0, 0.395], ["O", "2c", 0, 0, 0.5], ["O", "4i", 0.4318, 0, 0.7315], ["O", "8j", 0.2288, 0.1724, 0.1996]], "relaxed_in": "r²SCAN", "starting_structure": "a calculated one from the Materials Project"}, "values": {"binding_energy_from_the_valence_band_top_eV": 398.55, "binding_energy_shift_eV": 0.25, "initial_state_part_eV": -2.4, "screening_part_eV": 2.65, "counted_from": "the valence band's top", "reference_counted_from": "the Fermi level"}, "ground_state": {"method": "r²SCAN", "program": "our DFT code", "energy_above_hull_meV_per_atom": 10, "magnetic_order": "none"}, "run_times": {"this_property": ["Our DFT code, r²SCAN DFPT permittivity and Born charges with their ground state (11 atoms, 75 k-points, 75-point k-mesh for the density and further k-points of its own for the field's response): 5 s on 16 vCPUs (AMD EPYC).", "pydefect, image-charge correction: 1 s on 4 vCPUs (AMD EPYC).", "Its runs, timed or not, include those on its reference."]}}